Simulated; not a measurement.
{"series": "A free film of a compound in the phase polar orthorhombic (Pca2₁) with (111) faces, 6 layers of cations thick, at its crystal's own lattice, with 1 × (OH⁻ added on the polarisation's positive face and H⁺ added on its negative one) in the cell, doped with 1 × (2 Al for the host's cation and 1 O vacancy) in the cell", "what_changes": "the compound", "about": "These values are gathered from the members' own records, and the series may have further members that aren't given here. A pair of members is compared in the methods that have both. The methods disagree on it if two put it in opposite orders, each by more than any stated margin, and it's otherwise too close to tell if one is within that margin. Signs are counted likewise. A percentage is null where the mean size is within the margin. Agreement between methods doesn't show that they're right.", "quantities": [{"quantity": "the segregation energy from the middle to the top layer, in eV for each atom of the first-named dopant", "methods_and_checks": ["Single points, in VASP unless another code is named, on r²SCAN+rVV10 structures that the learned potential PET-MAD searched, at 0 K with static nuclei. One-shot HSE06 is HSE06's energy and levels on r²SCAN+rVV10's orbitals, without self-consistency. Each member is in the lowest form that was found to keep its phase and its dopants' depth, and their sites in those needn't be alike. r²SCAN+rVV10's segregation energies, against 4 estimated from annealed surfaces (Y in ZrO2 and Al2O3, Ca in MgO and Mg in Al2O3): 143% off on average (our mark is 50%), and 3 are too large in size; 4 of 4 have the right sign. This missed our marks. Their trends across dopants, and the solution energies, are unchecked. A search with twice the effort, from another seed, found a lower form, by over 0.05 eV a cell, in 3 of 35 of the dopants' depths that keep their phase. The largest gain was 1.05 eV a cell, or 70% of their mean solution energy."], "members": [{"member": "HfO2", "note": "Its record lists doubts. Its top is the polarisation's negative face.", "r²SCAN+rVV10": -0.808, "r²SCAN": -0.778, "PBEsol": -0.672, "LDA": -0.701, "one-shot HSE06": -0.786}, {"member": "ZrO2", "note": "Its record lists doubts. Its top is the polarisation's negative face.", "r²SCAN+rVV10": -0.596, "r²SCAN": -0.586, "PBEsol": -0.527, "LDA": -0.548, "one-shot HSE06": -0.651}], "agreement": {"margin": 0.03, "all methods": {"on_each_member's_sign": {"agree": 2, "disagree": 0}, "on_each_pair's_order": {"agree": 1, "disagree": 0}}, "r²SCAN against r²SCAN+rVV10": {"on_each_member's_sign": {"agree": 2, "disagree": 0}, "on_each_pair's_order": {"agree": 1, "disagree": 0}, "mean_difference": 0.02, "mean_absolute_difference_as_percent_of_the_mean_size": 2.8, "mean_absolute_difference_in_changes_between_members_as_percent_of_their_mean_size": 9.4}, "PBEsol against r²SCAN+rVV10": {"on_each_member's_sign": {"agree": 2, "disagree": 0}, "on_each_pair's_order": {"agree": 1, "disagree": 0}, "mean_difference": 0.102, "mean_absolute_difference_as_percent_of_the_mean_size": 14.6, "mean_absolute_difference_in_changes_between_members_as_percent_of_their_mean_size": 31.6}, "LDA against r²SCAN+rVV10": {"on_each_member's_sign": {"agree": 2, "disagree": 0}, "on_each_pair's_order": {"agree": 1, "disagree": 0}, "mean_difference": 0.0775, "mean_absolute_difference_as_percent_of_the_mean_size": 11.0, "mean_absolute_difference_in_changes_between_members_as_percent_of_their_mean_size": 27.8}, "one-shot HSE06 against r²SCAN+rVV10": {"on_each_member's_sign": {"agree": 2, "disagree": 0}, "on_each_pair's_order": {"agree": 1, "disagree": 0}, "mean_difference": -0.0165, "mean_absolute_difference_as_percent_of_the_mean_size": 5.5, "mean_absolute_difference_in_changes_between_members_as_percent_of_their_mean_size": 36.3}}}, {"quantity": "the segregation energy from the middle to the bottom layer, in eV for each atom of the first-named dopant", "methods_and_checks": ["Single points, in VASP unless another code is named, on r²SCAN+rVV10 structures that the learned potential PET-MAD searched, at 0 K with static nuclei. One-shot HSE06 is HSE06's energy and levels on r²SCAN+rVV10's orbitals, without self-consistency. Each member is in the lowest form that was found to keep its phase and its dopants' depth, and their sites in those needn't be alike. r²SCAN+rVV10's segregation energies, against 4 estimated from annealed surfaces (Y in ZrO2 and Al2O3, Ca in MgO and Mg in Al2O3): 143% off on average (our mark is 50%), and 3 are too large in size; 4 of 4 have the right sign. This missed our marks. Their trends across dopants, and the solution energies, are unchecked. A search with twice the effort, from another seed, found a lower form, by over 0.05 eV a cell, in 3 of 35 of the dopants' depths that keep their phase. The largest gain was 1.05 eV a cell, or 70% of their mean solution energy."], "members": [{"member": "HfO2", "note": "Its record lists doubts. Its top is the polarisation's negative face.", "r²SCAN+rVV10": -0.99, "r²SCAN": -0.958, "PBEsol": -0.848, "LDA": -0.884, "one-shot HSE06": -1.005}, {"member": "ZrO2", "note": "Its record lists doubts. Its top is the polarisation's negative face.", "r²SCAN+rVV10": -0.769, "r²SCAN": -0.746, "PBEsol": -0.727, "LDA": -0.777, "one-shot HSE06": -0.815}], "agreement": {"margin": 0.03, "all methods": {"on_each_member's_sign": {"agree": 2, "disagree": 0}, "on_each_pair's_order": {"agree": 1, "disagree": 0}}, "r²SCAN against r²SCAN+rVV10": {"on_each_member's_sign": {"agree": 2, "disagree": 0}, "on_each_pair's_order": {"agree": 1, "disagree": 0}, "mean_difference": 0.0275, "mean_absolute_difference_as_percent_of_the_mean_size": 3.1, "mean_absolute_difference_in_changes_between_members_as_percent_of_their_mean_size": 4.1}, "PBEsol against r²SCAN+rVV10": {"on_each_member's_sign": {"agree": 2, "disagree": 0}, "on_each_pair's_order": {"agree": 1, "disagree": 0}, "mean_difference": 0.092, "mean_absolute_difference_as_percent_of_the_mean_size": 10.5, "mean_absolute_difference_in_changes_between_members_as_percent_of_their_mean_size": 45.2}, "LDA against r²SCAN+rVV10": {"on_each_member's_sign": {"agree": 2, "disagree": 0}, "on_each_pair's_order": {"agree": 1, "disagree": 0}, "mean_difference": 0.049, "mean_absolute_difference_as_percent_of_the_mean_size": 6.5, "mean_absolute_difference_in_changes_between_members_as_percent_of_their_mean_size": 51.6}, "one-shot HSE06 against r²SCAN+rVV10": {"on_each_member's_sign": {"agree": 2, "disagree": 0}, "on_each_pair's_order": {"agree": 1, "disagree": 0}, "mean_difference": -0.0305, "mean_absolute_difference_as_percent_of_the_mean_size": 3.5, "mean_absolute_difference_in_changes_between_members_as_percent_of_their_mean_size": 14.0}}}, {"quantity": "the solution energy in the middle, against the dopants' and the host's own compounds, in eV for each atom of the first-named dopant", "methods_and_checks": ["Single points, in VASP unless another code is named, on r²SCAN+rVV10 structures that the learned potential PET-MAD searched, at 0 K with static nuclei. One-shot HSE06 is HSE06's energy and levels on r²SCAN+rVV10's orbitals, without self-consistency. Each member is in the lowest form that was found to keep its phase and its dopants' depth, and their sites in those needn't be alike. r²SCAN+rVV10's segregation energies, against 4 estimated from annealed surfaces (Y in ZrO2 and Al2O3, Ca in MgO and Mg in Al2O3): 143% off on average (our mark is 50%), and 3 are too large in size; 4 of 4 have the right sign. This missed our marks. Their trends across dopants, and the solution energies, are unchecked. A search with twice the effort, from another seed, found a lower form, by over 0.05 eV a cell, in 3 of 35 of the dopants' depths that keep their phase. The largest gain was 1.05 eV a cell, or 70% of their mean solution energy."], "members": [{"member": "HfO2", "note": "Its record lists doubts. Its top is the polarisation's negative face.", "r²SCAN+rVV10": 1.473, "r²SCAN": 1.391, "PBEsol": 1.296, "LDA": 1.402, "one-shot HSE06": 1.349}, {"member": "ZrO2", "note": "Its record lists doubts. Its top is the polarisation's negative face.", "r²SCAN+rVV10": 1.312, "r²SCAN": 1.24, "PBEsol": 1.186, "LDA": 1.303, "one-shot HSE06": 1.246}], "agreement": {"margin": 0.03, "all methods": {"on_each_member's_sign": {"agree": 2, "disagree": 0}, "on_each_pair's_order": {"agree": 1, "disagree": 0}}, "r²SCAN against r²SCAN+rVV10": {"on_each_member's_sign": {"agree": 2, "disagree": 0}, "on_each_pair's_order": {"agree": 1, "disagree": 0}, "mean_difference": -0.077, "mean_absolute_difference_as_percent_of_the_mean_size": 5.5, "mean_absolute_difference_in_changes_between_members_as_percent_of_their_mean_size": 6.2}, "PBEsol against r²SCAN+rVV10": {"on_each_member's_sign": {"agree": 2, "disagree": 0}, "on_each_pair's_order": {"agree": 1, "disagree": 0}, "mean_difference": -0.152, "mean_absolute_difference_as_percent_of_the_mean_size": 10.9, "mean_absolute_difference_in_changes_between_members_as_percent_of_their_mean_size": 31.7}, "LDA against r²SCAN+rVV10": {"on_each_member's_sign": {"agree": 2, "disagree": 0}, "on_each_pair's_order": {"agree": 1, "disagree": 0}, "mean_difference": -0.04, "mean_absolute_difference_as_percent_of_the_mean_size": 2.9, "mean_absolute_difference_in_changes_between_members_as_percent_of_their_mean_size": 38.5}, "one-shot HSE06 against r²SCAN+rVV10": {"on_each_member's_sign": {"agree": 2, "disagree": 0}, "on_each_pair's_order": {"agree": 1, "disagree": 0}, "mean_difference": -0.095, "mean_absolute_difference_as_percent_of_the_mean_size": 6.8, "mean_absolute_difference_in_changes_between_members_as_percent_of_their_mean_size": 36.0}}}, {"quantity": "the solution energy in the top layer, against the dopants' and the host's own compounds, in eV for each atom of the first-named dopant", "methods_and_checks": ["Single points, in VASP unless another code is named, on r²SCAN+rVV10 structures that the learned potential PET-MAD searched, at 0 K with static nuclei. One-shot HSE06 is HSE06's energy and levels on r²SCAN+rVV10's orbitals, without self-consistency. Each member is in the lowest form that was found to keep its phase and its dopants' depth, and their sites in those needn't be alike. r²SCAN+rVV10's segregation energies, against 4 estimated from annealed surfaces (Y in ZrO2 and Al2O3, Ca in MgO and Mg in Al2O3): 143% off on average (our mark is 50%), and 3 are too large in size; 4 of 4 have the right sign. This missed our marks. Their trends across dopants, and the solution energies, are unchecked. A search with twice the effort, from another seed, found a lower form, by over 0.05 eV a cell, in 3 of 35 of the dopants' depths that keep their phase. The largest gain was 1.05 eV a cell, or 70% of their mean solution energy."], "members": [{"member": "HfO2", "note": "Its record lists doubts. Its top is the polarisation's negative face.", "r²SCAN+rVV10": 0.665, "r²SCAN": 0.613, "PBEsol": 0.624, "LDA": 0.701, "one-shot HSE06": 0.563}, {"member": "ZrO2", "note": "Its record lists doubts. Its top is the polarisation's negative face.", "r²SCAN+rVV10": 0.716, "r²SCAN": 0.654, "PBEsol": 0.659, "LDA": 0.755, "one-shot HSE06": 0.596}], "agreement": {"margin": 0.03, "all methods": {"on_each_member's_sign": {"agree": 2, "disagree": 0}, "on_each_pair's_order": {"agree": 1, "disagree": 0}}, "r²SCAN against r²SCAN+rVV10": {"on_each_member's_sign": {"agree": 2, "disagree": 0}, "on_each_pair's_order": {"agree": 1, "disagree": 0}, "mean_difference": -0.057, "mean_absolute_difference_as_percent_of_the_mean_size": 8.3, "mean_absolute_difference_in_changes_between_members_as_percent_of_their_mean_size": 19.6}, "PBEsol against r²SCAN+rVV10": {"on_each_member's_sign": {"agree": 2, "disagree": 0}, "on_each_pair's_order": {"agree": 1, "disagree": 0}, "mean_difference": -0.049, "mean_absolute_difference_as_percent_of_the_mean_size": 7.1, "mean_absolute_difference_in_changes_between_members_as_percent_of_their_mean_size": 31.4}, "LDA against r²SCAN+rVV10": {"on_each_member's_sign": {"agree": 2, "disagree": 0}, "on_each_pair's_order": {"agree": 1, "disagree": 0}, "mean_difference": 0.0375, "mean_absolute_difference_as_percent_of_the_mean_size": 5.4, "mean_absolute_difference_in_changes_between_members_as_percent_of_their_mean_size": 5.9}, "one-shot HSE06 against r²SCAN+rVV10": {"on_each_member's_sign": {"agree": 2, "disagree": 0}, "on_each_pair's_order": {"agree": 1, "disagree": 0}, "mean_difference": -0.111, "mean_absolute_difference_as_percent_of_the_mean_size": 16.1, "mean_absolute_difference_in_changes_between_members_as_percent_of_their_mean_size": 35.3}}}, {"quantity": "the change in the top's vacuum level over the bottom's, with the dopants in the top layer, in eV", "methods_and_checks": ["Single points, in VASP unless another code is named, on r²SCAN+rVV10 structures that the learned potential PET-MAD searched, at 0 K with static nuclei. One-shot HSE06 is HSE06's energy and levels on r²SCAN+rVV10's orbitals, without self-consistency. Each member is in the lowest form that was found to keep its phase and its dopants' depth, and their sites in those needn't be alike. It hasn't been checked against measurements. A search with twice the effort, from another seed, found a lower form, by over 0.05 eV a cell, in 3 of 35 of the dopants' depths that keep their phase. The largest gain was 1.05 eV a cell, or 70% of their mean solution energy. With hydrogen on the faces, the levels depend on which of several nearly tied arrangements is lowest. In 33 of our first 94 watered films with several forms, those within 0.1 eV of each other differed by over 0.5 eV in the vacuum's step, and by up to 1.9 eV, or 30% of an ionisation energy. A doped film often has several nearly tied forms, and which is lowest can change the vacuum's step by 1 eV, or as much as its whole size."], "members": [{"member": "HfO2", "note": "Its record lists doubts. Its top is the polarisation's negative face.", "r²SCAN+rVV10": 0.94, "r²SCAN": 0.95, "PBEsol": 0.91, "LDA": 0.91}, {"member": "ZrO2", "note": "Its record lists doubts. Its top is the polarisation's negative face.", "r²SCAN+rVV10": 0.9, "r²SCAN": 0.91, "PBEsol": 0.86, "LDA": 0.87}], "agreement": {"margin": 0.05, "all methods": {"on_each_member's_sign": {"agree": 2, "disagree": 0}, "on_each_pair's_order": {"agree": 0, "disagree": 0, "too_close_to_tell": 1}}, "r²SCAN against r²SCAN+rVV10": {"on_each_member's_sign": {"agree": 2, "disagree": 0}, "on_each_pair's_order": {"agree": 0, "disagree": 0, "too_close_to_tell": 1}, "mean_difference": 0.01, "mean_absolute_difference_as_percent_of_the_mean_size": 1.1, "mean_absolute_difference_in_changes_between_members_as_percent_of_their_mean_size": null}, "PBEsol against r²SCAN+rVV10": {"on_each_member's_sign": {"agree": 2, "disagree": 0}, "on_each_pair's_order": {"agree": 0, "disagree": 0, "too_close_to_tell": 1}, "mean_difference": -0.035, "mean_absolute_difference_as_percent_of_the_mean_size": 3.8, "mean_absolute_difference_in_changes_between_members_as_percent_of_their_mean_size": null}, "LDA against r²SCAN+rVV10": {"on_each_member's_sign": {"agree": 2, "disagree": 0}, "on_each_pair's_order": {"agree": 0, "disagree": 0, "too_close_to_tell": 1}, "mean_difference": -0.03, "mean_absolute_difference_as_percent_of_the_mean_size": 3.3, "mean_absolute_difference_in_changes_between_members_as_percent_of_their_mean_size": null}}}]}